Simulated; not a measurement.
{"formula": "InGeSbO6", "space_group": "P4_2nm", "property": "surface energy and band edges", "of": {"face": "(1 0 0)", "termination": "2 O, with O at 0.11 Å beneath it as cut"}, "method": {"name": "r²SCAN on a slab, with HSE06 for the band edges that are marked so", "program": "dft", "known_error": "In our tests on ten faces, ionisation energies were on average 0.4 eV off in HSE06 and 0.8 in r²SCAN, and up to 1.1 and 1.7 too low (MgO), and seven faces' affinities 0.3 and 0.4 eV off on average, and up to 0.9 and 1.2; the surface energy is untested."}, "notes": ["The cut breaks 4.6 Ge–O (1.92 Å), 4.6 In–O (2.11 Å) and 4.6 Sb–O (2.00 Å) bonds per nm², for the two new faces together.", "The slab is bare and stoichiometric. A learned potential (PET-OMat) chose its cut and starting positions, from which r²SCAN relaxed it, with its middle held. A reconstruction may have been missed.", "The values leave out spin–orbit coupling.", "The remaining notes are on the crystal's structure and ground state.", "The gap of an oxide of Zn, Cd, In or tetravalent Sn in r²SCAN is often half the real one."], "values": {"surface_energy_J_per_m2": 1.14, "ionisation_energy_eV": 8.26, "electron_affinity_eV": 6.73, "ionisation_energy_hse06_eV": 9.19, "electron_affinity_hse06_eV": 6.55, "gap_at_face_eV": 1.53, "tensile_surface_stress_averaged_over_directions_N_per_m": 1.5, "outer_atoms_move_out_from_slab_middle_A": {"O": 0.17}}, "structure": {"cell": {"a": 4.662, "c": 9.251}, "sites": [["In", "2a", 0, 0, 0], ["Ge", "2a", 0, 0, 0.332], ["Sb", "2a", 0, 0, 0.667], ["O", "4c", 0.1801, 0.1801, 0.4937], ["O", "4c", 0.1976, 0.1976, 0.1817], ["O", "4c", 0.2089, 0.2089, 0.8224]], "relaxed_in": "r²SCAN", "starting_structure": "a calculated one from the Alexandria database", "slab": {"atoms": 90, "thickness_A": 23.3, "surface_cell": {"a": 4.66, "b": 9.25, "gamma": 90.0}}}, "ground_state": {"method": "r²SCAN", "program": "dft", "energy_above_hull_meV_per_atom": 46, "magnetic_order": "none"}, "run_times": {"this_property": ["The learned potential PET-OMat, first guess at the structure, which DFT may not use (18 atoms): 11 s on 4 vCPUs (AMD EPYC).", "The learned potential PET-OMat, screening and relaxations of candidate slabs, 4 runs (at most 128 atoms): from 70 s (1 face) to 6.1 min (13 faces) on 16 vCPUs, summing to 12 min.", "r²SCAN relaxation in a fixed cell, 4 runs (cell with vacuum): from 18 s (54 atoms, 8 k-points, 6 steps) to 2.1 min (90 atoms, 8 k-points, 5 steps) on 16 vCPUs, summing to 3.9 min.", "r²SCAN single point, 11 runs: from 12 s (72 atoms, 6 k-points, cell with vacuum) to 29 min (144 atoms, 36 k-points, cell with vacuum) on 16 vCPUs, summing to 44 min.", "r²SCAN single point, 6 runs: from 7 s (18 atoms, 96 k-points) to 88 s (18 atoms, 220 k-points) on 4 vCPUs, summing to 4.3 min.", "r²SCAN single point with band energies, 2 runs (cell with vacuum): 1.9 min (108 atoms, 20 k-points, bands at 14 k-points) and 3.3 min (90 atoms, 15 k-points, bands at 22 k-points) on 16 vCPUs.", "r²SCAN single point with band energies (18 atoms, 75 k-points, bands at 1 k-point): 17 s on 4 vCPUs (Intel Xeon).", "HSE06 single point, 3 runs: from 25 s (18 atoms, 75 k-points) to 98 s (72 atoms, 6 k-points, cell with vacuum) on 16 vCPUs, summing to 3.3 min.", "Together these used 19 vCPU-hours.", "These runs were for 4 cuts of its faces together."]}}